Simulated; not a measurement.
{"material": "amorphous SiO₂/largely crystalline HfO₂ with an oxide layer of 75% Ge and 25% Ta", "family": "dipole layers between amorphous silica and largely crystalline hafnia", "design": {"dopant": "Ta", "codopant": "Ge", "share": 75}, "added_cations_1e14_per_cm2": {"Ge": 5.44, "Ta": 1.81}, "method": "Learned potentials made this structure. NEP89 quenched the two films, and PET-MAD relaxed them, and then, with every mass set to 25 u, melted the middle of the stack at 5000 K, held it at 3200 K for 4.5 ps, cooled it to 1400 K in 9 ps and then to 100 K, and relaxed it. r²SCAN at 500 eV (PAW, Γ point, dipole correction) then relaxed it for up to 12 steps, towards 0.12 eV/Å. Atoms tagged 0 stayed where the potentials put them, and those tagged 2 moved as one body. The undoped stacks' and crystalline oxides' values were calculated beforehand in the DFT code, with the same PAW files. A threshold shift is the vacuum step of a blank, which is the same stack with a layer of HfO₂, less this stack's.", "check_against_measurements": "This method missed its check: for six elements, differences between mean shifts were 0.32 V off, where 0.25 was allowed and predicting no change gives 0.44. That supports a large change's direction, and not its size. The other quantities are unchecked. No measured shift was compared for Ge.", "limits": "There is no silicon channel, gate metal or fixed charge, and the layer was put at the interface by hand. The potentials have no explicit long-range electrostatics. PET-MAD's energies favour large dipoles more than r²SCAN's do, so it probably exaggerates differences between layers. The slab's free faces can set its gap. The melt's height is fixed by an assumed volume for each oxide, which the added thickness mostly repeats.", "note": "This is one small glass. Its step scatters from glass to glass by 0.6 to 1.2 V, depending on the layer, so only the mean of many is a prediction. A state's shares are as the DFT code divides it among the atoms, and another division would give other shares.", "zero_of_the_shifts": "The blank only adds HfO₂ to HfO₂, which should shift nothing, yet its vacuum step lies 0.26 ± 0.05 V from that of the stack with no layer, for an unknown cause. So the zero of these shifts is unsure by about that much, and those from the blank were mostly more negative than the measured ones. This layer's mean shift is negative from the blank and positive from the stack with no layer, so the calculation doesn't show which way it moves a threshold.", "threshold_shift_of_all_cells_V": {"mean": -0.209, "standard_error": 0.072, "cells": 126, "mean_from_the_stack_with_no_layer": 0.06}, "r2SCAN": {"vacuum_step_hafnia_less_silica_eV": -1.508, "slab_gap_eV": 3.725, "highest_filled_state_shares": {"O": 0.94, "Si": 0.06, "Hf": 0.0, "Ge": 0.0, "Ta": 0.0}, "lowest_empty_state_shares": {"O": 0.55, "Si": 0.01, "Hf": 0.07, "Ge": 0.35, "Ta": 0.03}, "threshold_shift_V": 0.119, "largest_force_left_eV_per_angstrom": 0.303, "dopants": {"Ge": {"effective_coordination_number": 4.02, "oxygen_bond_angstrom": 1.785, "share_of_its_oxygens_on_Si": 0.05, "share_of_its_oxygens_on_Hf": 0.47}, "Ta": {"effective_coordination_number": 4.6, "oxygen_bond_angstrom": 1.914, "share_of_its_oxygens_on_Si": 0.1, "share_of_its_oxygens_on_Hf": 0.4}}, "Si_O_Si_bridges": 47, "oxygens_on_one_Si": 2, "O_O_bonds": 0}, "structure_from_the_learned_potentials": {"cell_angstrom": [10.5, 10.5, 29.0], "elements": "O O O Si O O Si Si O O O O O O Si O O Si Si O O O Si O O Si Si Si Si O O O Si Si O O O O O O O O O Si O Si O O O O O O Si Si Si O Si O Si O Si O O Si O Si Si O O O O O O O Hf O O O Hf O O O Hf O O O O Hf Hf Hf O Hf Hf Hf O Hf Hf O Hf O Hf Hf O O O Hf Hf O O O O O Hf O O O Hf O O O Hf Hf O Hf O Hf Hf O O O O O O O O O Hf O O O O O O O O O O O O O O O Ge O Ge Ge Ge O O O O O O O Ta Ge O Ge Ta", "tags": "0010101110110011100001100000111101010111100011001100110001111111000011002121222112111212221121211121112122122111121222122221211111122211222212121111111111111111111111111", "positions_angstrom": [[1.993, 1.491, 8.684], [4.124, 2.274, 7.287], [4.104, 6.589, 18.552], [9.264, 4.665, 5.762], [8.366, 10.471, 10.309], [5.684, 2.677, 5.255], [4.774, 10.1, 9.319], [3.794, 3.89, 11.033], [8.592, 2.395, 9.199], [8.797, 4.752, 7.317], [6.452, 6.727, 10.493], [1.009, 5.706, 9.41], [2.145, 7.383, 7.747], [10.11, 0.345, 8.439], [6.637, 5.188, 10.79], [9.832, 8.83, 11.927], [3.584, 3.558, 9.47], [0.971, 0.713, 7.676], [4.201, 2.12, 5.681], [4.209, 0.537, 5.319], [8.827, 8.846, 5.772], [3.865, 2.532, 11.884], [8.585, 0.71, 8.875], [0.707, 1.694, 6.393], [6.186, 9.282, 5.751], [2.077, 8.446, 6.514], [9.853, 7.606, 6.082], [4.667, 9.713, 6.14], [4.88, 1.287, 11.727], [7.219, 8.712, 11.977], [5.029, 6.644, 14.281], [6.947, 4.604, 9.301], [0.854, 7.152, 8.711], [9.19, 4.143, 12.254], [7.365, 2.613, 7.386], [5.224, 4.606, 11.297], [4.688, 10.034, 7.728], [3.386, 9.586, 10.012], [0.728, 6.572, 11.898], [0.769, 8.256, 9.875], [4.083, 0.033, 12.37], [10.065, 7.369, 7.708], [2.804, 2.816, 5.108], [7.881, 3.848, 8.304], [5.132, 1.006, 10.11], [7.746, 1.603, 13.181], [1.689, 9.894, 7.119], [1.978, 3.761, 7.385], [10.366, 4.191, 11.128], [4.579, 8.065, 11.798], [3.549, 8.567, 5.839], [7.71, 10.076, 7.775], [3.464, 9.244, 11.611], [1.05, 5.27, 10.97], [2.926, 2.761, 8.254], [8.186, 3.61, 5.089], [1.425, 3.113, 6.0], [5.922, 9.065, 9.746], [8.487, 9.692, 11.721], [8.501, 0.212, 12.945], [6.032, 8.144, 11.055], [8.636, 2.663, 12.377], [6.248, 1.56, 12.534], [0.696, 8.149, 11.487], [9.304, 6.249, 5.346], [7.235, 2.443, 5.764], [7.643, 9.903, 6.165], [7.726, 0.898, 5.473], [7.89, 5.025, 11.793], [2.505, 4.763, 11.469], [0.268, 4.088, 5.429], [0.856, 7.983, 5.53], [8.266, 4.81, 23.858], [9.353, 8.208, 20.243], [1.722, 3.058, 23.482], [5.753, 1.225, 16.388], [8.263, 1.311, 23.854], [0.25, 10.059, 22.097], [9.636, 8.308, 22.384], [1.577, 8.406, 19.957], [3.008, 9.021, 14.789], [0.248, 3.06, 22.095], [5.4, 8.207, 18.602], [1.722, 9.467, 17.488], [0.48, 1.441, 16.268], [2.973, 10.066, 21.899], [6.846, 8.368, 20.09], [1.722, 10.059, 23.484], [1.722, 6.557, 23.478], [6.973, 6.558, 23.486], [4.173, 10.192, 18.199], [2.767, 3.018, 19.727], [4.388, 8.31, 22.381], [2.75, 10.071, 19.819], [3.016, 8.311, 23.85], [8.107, 10.056, 19.823], [7.94, 6.54, 19.817], [9.828, 10.038, 18.711], [6.969, 3.058, 23.483], [9.235, 8.574, 16.817], [8.061, 3.071, 19.777], [0.129, 4.875, 18.498], [0.573, 1.31, 23.91], [4.422, 8.299, 16.599], [3.016, 4.808, 23.849], [9.636, 1.309, 22.383], [10.378, 1.393, 18.148], [5.825, 8.312, 23.911], [5.498, 3.058, 22.093], [6.583, 6.609, 18.267], [9.302, 1.384, 20.273], [1.568, 4.699, 19.964], [5.406, 1.416, 18.364], [2.975, 6.56, 21.895], [7.572, 6.246, 15.54], [5.501, 6.56, 22.096], [4.384, 1.308, 22.383], [0.575, 4.811, 23.908], [4.9, 5.221, 16.564], [8.224, 10.059, 21.9], [6.971, 10.059, 23.483], [9.634, 4.809, 22.383], [8.266, 8.309, 23.856], [5.321, 4.906, 18.501], [0.575, 8.306, 23.909], [2.635, 6.524, 19.826], [0.071, 8.146, 18.509], [8.505, 1.019, 17.131], [10.413, 4.988, 16.433], [1.59, 1.221, 19.438], [9.354, 4.803, 20.261], [8.223, 6.559, 21.9], [0.251, 6.558, 22.089], [5.824, 4.809, 23.908], [9.339, 6.49, 18.376], [1.356, 6.557, 18.226], [4.387, 4.808, 22.379], [5.822, 1.308, 23.909], [2.969, 3.054, 21.896], [3.015, 1.31, 23.859], [4.26, 3.048, 18.353], [8.22, 3.062, 21.899], [6.772, 3.221, 17.686], [5.502, 10.06, 22.09], [6.826, 4.701, 19.913], [1.769, 3.756, 14.919], [3.073, 1.301, 16.069], [9.903, 4.644, 13.608], [1.622, 3.28, 17.824], [6.874, 9.679, 17.982], [4.135, 8.453, 20.23], [4.069, 4.751, 20.238], [1.795, 2.568, 16.157], [7.555, 9.093, 15.122], [8.602, 7.634, 15.382], [8.001, 9.962, 16.608], [6.792, 2.582, 15.955], [6.85, 1.316, 19.724], [7.841, 1.808, 14.778], [2.271, 6.423, 15.13], [10.082, 7.118, 14.666], [6.375, 3.88, 14.794], [4.069, 1.281, 20.233], [9.463, 3.166, 18.334], [0.632, 5.424, 14.859], [3.712, 7.388, 15.179], [2.002, 8.842, 12.135], [5.992, 5.525, 15.281], [3.137, 9.945, 16.438]]}, "structure_after_r2SCAN": {"cell_angstrom": [10.5, 10.5, 29.0], "elements": "O O O Si O O Si Si O O O O O O Si O O Si Si O O O Si O O Si Si Si Si O O O Si Si O O O O O O O O O Si O Si O O O O O O Si Si Si O Si O Si O Si O O Si O Si Si O O O O O O O Hf O O O Hf O O O Hf O O O O Hf Hf Hf O Hf Hf Hf O Hf Hf O Hf O Hf Hf O O O Hf Hf O O O O O Hf O O O Hf O O O Hf Hf O Hf O Hf Hf O O O O O O O O O Hf O O O O O O O O O O O O O O O Ge O Ge Ge Ge O O O O O O O Ta Ge O Ge Ta", "tags": "0010101110110011100001100000111101010111100011001100110001111111000011002121222112111212221121211121112122122111121222122221211111122211222212121111111111111111111111111", "positions_angstrom": [[1.993, 1.491, 8.684], [4.124, 2.274, 7.287], [3.112, 6.887, 18.738], [9.264, 4.665, 5.762], [8.38, 10.595, 10.355], [5.684, 2.677, 5.255], [4.731, 10.124, 9.31], [3.63, 4.002, 11.013], [8.609, 2.445, 9.196], [8.797, 4.752, 7.317], [6.428, 6.798, 10.344], [0.862, 5.724, 9.469], [2.145, 7.383, 7.747], [10.11, 0.345, 8.439], [6.477, 5.242, 10.654], [10.004, 9.193, 11.97], [3.488, 3.635, 9.457], [0.971, 0.713, 7.676], [4.201, 2.12, 5.681], [4.209, 0.537, 5.319], [8.827, 8.846, 5.772], [3.732, 2.636, 11.855], [8.592, 0.738, 8.875], [0.707, 1.694, 6.393], [6.186, 9.282, 5.751], [2.077, 8.446, 6.514], [9.853, 7.606, 6.082], [4.667, 9.713, 6.14], [4.712, 1.375, 11.626], [7.43, 8.627, 11.884], [4.3, 6.849, 14.534], [6.83, 4.592, 9.206], [0.854, 7.152, 8.711], [8.943, 4.23, 12.357], [7.365, 2.613, 7.386], [5.033, 4.785, 11.195], [4.688, 10.034, 7.728], [3.414, 9.458, 10.002], [0.486, 6.676, 11.917], [0.771, 8.279, 9.869], [3.986, 0.098, 12.309], [10.065, 7.369, 7.708], [2.804, 2.816, 5.108], [7.881, 3.848, 8.304], [4.882, 1.095, 10.008], [7.428, 1.66, 13.26], [1.689, 9.894, 7.119], [1.978, 3.761, 7.385], [10.21, 4.231, 11.325], [4.745, 8.15, 11.862], [3.549, 8.567, 5.839], [7.71, 10.076, 7.775], [3.528, 9.206, 11.612], [0.854, 5.338, 11.052], [2.926, 2.761, 8.254], [8.186, 3.61, 5.089], [1.425, 3.113, 6.0], [5.981, 9.254, 9.816], [8.526, 9.824, 11.768], [8.225, 0.269, 13.038], [6.141, 8.209, 11.019], [8.506, 2.76, 12.789], [6.148, 1.691, 12.26], [0.693, 8.237, 11.484], [9.304, 6.249, 5.346], [7.235, 2.443, 5.764], [7.643, 9.903, 6.165], [7.726, 0.898, 5.473], [7.656, 4.954, 11.696], [2.336, 4.845, 11.486], [0.268, 4.088, 5.429], [0.856, 7.983, 5.53], [7.202, 5.138, 24.075], [8.34, 8.568, 20.442], [0.658, 3.385, 23.699], [4.894, 1.449, 16.57], [7.2, 1.639, 24.071], [-0.813, 10.386, 22.314], [8.573, 8.636, 22.6], [0.556, 8.769, 20.162], [2.232, 9.285, 14.981], [-0.815, 3.388, 22.312], [4.423, 8.506, 18.821], [0.808, 9.726, 17.662], [-0.482, 1.762, 16.519], [1.91, 10.393, 22.116], [5.82, 8.691, 20.322], [0.659, 10.386, 23.701], [0.659, 6.885, 23.695], [5.91, 6.886, 23.703], [3.245, 10.478, 18.418], [1.756, 3.362, 19.954], [3.325, 8.638, 22.597], [1.777, 10.396, 20.027], [1.953, 8.638, 24.067], [7.081, 10.366, 20.031], [6.948, 6.858, 20.028], [8.758, 10.411, 18.833], [5.906, 3.385, 23.7], [8.364, 8.952, 16.943], [7.011, 3.38, 19.958], [-0.878, 5.223, 18.708], [-0.49, 1.637, 24.127], [3.598, 8.599, 16.812], [1.953, 5.135, 24.065], [8.573, 1.636, 22.6], [9.412, 1.756, 18.404], [4.762, 8.64, 24.128], [4.435, 3.385, 22.309], [5.603, 6.909, 18.495], [8.269, 1.714, 20.469], [0.546, 5.048, 20.181], [4.412, 1.783, 18.517], [1.912, 6.888, 22.111], [6.797, 6.547, 15.794], [4.437, 6.888, 22.313], [3.32, 1.635, 22.6], [-0.488, 5.139, 24.125], [4.081, 5.454, 16.761], [7.161, 10.386, 22.116], [5.908, 10.386, 23.699], [8.571, 5.137, 22.6], [7.203, 8.636, 24.073], [4.337, 5.204, 18.727], [-0.488, 8.634, 24.126], [1.637, 6.873, 20.026], [-0.92, 8.512, 18.71], [7.456, 1.436, 17.194], [9.52, 5.305, 16.638], [0.572, 1.518, 19.668], [8.317, 5.14, 20.461], [7.16, 6.886, 22.117], [-0.813, 6.886, 22.306], [4.761, 5.136, 24.124], [8.348, 6.853, 18.577], [0.355, 6.908, 18.449], [3.324, 5.136, 22.595], [4.759, 1.636, 24.126], [1.906, 3.382, 22.112], [1.952, 1.638, 24.075], [3.23, 3.385, 18.555], [7.157, 3.39, 22.115], [5.801, 3.417, 18.024], [4.439, 10.387, 22.307], [5.803, 5.028, 20.16], [0.966, 4.072, 15.241], [2.15, 1.59, 16.386], [9.422, 5.039, 13.67], [0.61, 3.563, 18.095], [5.998, 9.912, 18.157], [3.1, 8.742, 20.438], [3.04, 5.073, 20.454], [0.869, 2.852, 16.431], [6.658, 9.368, 15.258], [7.772, 7.956, 15.539], [7.042, 10.255, 16.757], [6.194, 2.61, 16.198], [5.808, 1.57, 19.926], [6.983, 1.803, 14.784], [1.517, 6.733, 15.375], [9.275, 7.442, 14.865], [5.87, 4.076, 15.206], [3.035, 1.619, 20.446], [8.452, 3.505, 18.544], [-0.131, 5.775, 15.126], [2.984, 7.662, 15.375], [2.104, 8.693, 12.14], [5.275, 5.708, 15.56], [2.246, 10.208, 16.642]]}, "run_times": ["melt and quench of 2 cells with the learned potential PET-MAD, 64 runs (169 atoms): 2,138 to 6,758 s each on 4 vCPUs (AMD EPYC, Intel Xeon).", "r²SCAN relaxation, 127 runs (169 atoms): 109 to 902 s each on 16 vCPUs (AMD EPYC, Intel Xeon).", "HSE06 single point, 4 runs (169 atoms): 449 to 876 s each on 16 vCPUs (AMD EPYC, Intel Xeon)."]}